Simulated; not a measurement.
{"formula": "IrPTe", "space_group": "Pbca", "property": "point defect", "of": {"defect": "Te vacancy"}, "method": {"name": "r²SCAN supercell at one k-point, searched from several starting structures in PBEsol, corrected for its size, and set against HSE06's band edges", "program": "VASP 6.6.1, with our DFT code for the band edges and the permittivity, and pydefect 0.10.1 for the correction", "known_error": "Seven anion vacancies' levels were 0.6 eV from measured ones on average; formation energies were 0.5 eV off for Schottky and Frenkel pairs, nearly all in halides, and a like calculation of neutral oxygen vacancies was 0.8 eV off."}, "notes": ["Charges from +2 to −4 were calculated, in a supercell of 96 atoms whose images lie 12.2 Å apart. There, at one mean-value k-point, away from Γ, VASP relaxed 24 defect structures with PBEsol, and then, with r²SCAN, the best at each charge that the defect held. A relaxation stops, often at its first step in the second functional, once it is predicted to gain under 4 meV more in the first or 8 meV in the second, and that gain is counted. One that runs out of steps may have up to 50 meV left. The size correction (after Kumagai and Oba) uses a static permittivity of 20 to 24 by axis.", "The remaining notes are on the crystal's structure and ground state.", "A real form can lie above another if it is made at high pressure or temperature. DFT can also misrank two forms, as r²SCAN puts rutile above anatase, and hcp Co above bcc."], "caution": "Some of these results are doubtful; see the notes after them.", "structure": {"cell": {"a": 6.069, "b": 6.089, "c": 12.305}, "sites": [["Ir", "8c", 0.0209, 0.174, 0.1418], ["P", "8c", 0.123, 0.5455, 0.1898], ["Te", "8c", 0.1197, 0.2112, 0.9271]], "relaxed_in": "r²SCAN", "starting_structure": "a calculated one from the Materials Project"}, "values": {"host_band_gap_eV": 1.53, "stable_charges": [1, 0, -1, -2], "further_charges_may_be_stable": true, "transition_levels": [{"charges": "+1/0", "above_valence_band_eV": 0.86, "below_conduction_band_eV": 0.67}, {"charges": "0/-1", "above_valence_band_eV": 1.02, "below_conduction_band_eV": 0.51}, {"charges": "-1/-2", "above_valence_band_eV": 1.53, "below_conduction_band_eV": 0.0}], "formation_energy_with_fermi_level_at_valence_band_top_eV": {"+1": 2.16, "0": 3.02, "-1": 4.03, "-2": 5.56, "-3": 7.39, "-4": 9.43}, "formation_energy_with_fermi_level_in_mid_gap_eV": 2.92, "growth_for_these_energies": {"favours_the_defect": "most", "chemical_potentials_from_elements_at_0_K_eV": {"Te": -0.46}, "in_equilibrium_with": ["the phases into which the crystal would decompose, in its place", "solid IrP₂ from the Materials Project", "solid IrTe₂ from the Materials Project", "solid Ir₂P from the Materials Project"]}, "opposite_growth": {"chemical_potentials_from_elements_at_0_K_eV": {"Te": -0.17}, "in_equilibrium_with": ["the phases into which the crystal would decompose, in its place", "solid IrTe₂ from the Materials Project", "solid IrTe₃ (structure by analogy)"], "adds_to_formation_energy_eV": 0.29}, "unpaired_electrons": {"+1": 1, "0": 0, "-1": 1, "-2": null}, "capture_of_a_carrier": {"charge_before": 0, "captures": "hole", "zero_phonon_line_eV": 0.86, "relaxation_energy_eV": 0.05, "mean_phonon_energy_meV": null, "huang_rhys_factor": null, "classical_barrier_to_nonradiative_capture_eV": null, "emission_peak_if_radiative_eV": 0.8, "emission_width_at_300_K_eV": 0.12}}, "ground_state": {"method": "r²SCAN", "program": "our DFT code", "energy_above_hull_meV_per_atom": 36, "magnetic_order": "none"}, "notes_on_the_results": {"notes": ["Aligned by the mean electrostatic potential, HSE06's valence-band top lies 0.38 eV below r²SCAN's, and its conduction-band bottom 0.10 eV above r²SCAN's, whose gap is 1.05 eV with the supercell's settings. These values leave out spin–orbit coupling, which hardly changes the ground state's gap. Unless it is said below, a deep level stays put while those edges move, so its depth changes by that edge's shift.", "It isn't clear whether one of its orbitals shifts with a band edge from r²SCAN to HSE06, which leaves its level (+2/+1) unsettled.", "At a charge of 0, its nearest P (at first 2.54 Å away) moves about 0.15 Å outwards, and its 3 nearest Ir (at first 2.64 to 2.72 Å away) move about 0.05 Å outwards. At a charge of −1, with one unpaired electron and 42% of the atoms' spin on one P, its nearest P (at first 2.54 Å away) moves about 0.05 Å inwards, and its 3 nearest Ir (at first 2.64 to 2.72 Å away) move about 0.05 Å outwards. At a charge of +1, with one unpaired electron and 33% of the atoms' spin on two Ir, its nearest P (at first 2.54 Å away) moves about 0.15 Å outwards, and its 3 nearest Ir (at first 2.64 to 2.72 Å away) move about 0.05 Å outwards. At a charge of +2, its nearest P (at first 2.54 Å away) moves about 0.15 Å outwards, and its 3 nearest Ir (at first 2.64 to 2.72 Å away) move about 0.1 Å outwards. At a charge of −2, with two unpaired electrons and 40% of the atoms' spin on one P and one Ir, its nearest P (at first 2.54 Å away) moves about 0.05 Å inwards, and its 3 nearest Ir (at first 2.64 to 2.72 Å away) move about 0.1 Å outwards.", "These energies put the crystal 36 meV per atom above its competing phases of other formulas, so it is taken as level with them, which narrows the chemical potentials' range or fixes them.", "At a charge of 0 the defect can capture a hole from the valence-band top, which frees 0.86 eV. The atoms then move, by 1.0 amu^½ Å in mass-weighted distance, and give 0.05 eV to phonons, so the emission peaks at 0.80 eV. They relax too little within the cell for the phonons' energy to be told from noise, but by a classical estimate the band is 0.12 eV wide at half its height at 300 K. As it came, that energy is 30 meV, for a Huang–Rhys factor of 1.7, which is only for information. The two states' parabolas cross 3.1 eV up, which is the classical barrier to capture without light. Any error in HSE06's gap passes into these energies. With so little relaxation the barrier can't be told from noise either. In our tests in GaN, this method's emission peaks were 0.15 to 0.9 eV too low.", "The spin isn't settled, since with no unpaired electrons the charge of −2 lies only about 0.04 eV higher than with two. This method has missed carriers that trap themselves on low-spin Co in its oxides, so it may miss one on Ir here, and a level near a band edge may in truth be deeper. That near the conduction-band bottom, and at so high a charge, (−1/−2) may not lie in the gap at all, given the error of the correction for the cell's size.", "The energy at a charge of +2 turns on whether one of its orbitals shifts with a band edge from r²SCAN to HSE06, so neither that nor its levels are settled. Whether a charge more positive than +1 is stable isn't known, since that turns on an energy that this method can't give.", "These numbers aren't settled, and are only for information. With the Fermi level at the valence-band top, the formation energy came out at 1.54 eV at a charge of +2. Counted from the valence-band top, the runs put the level (+2/+1) at 0.62 eV.", "At a charge of −3 and −4, where it isn't stable, the last carriers may be the band's own, which only so small a cell holds near the defect. The size correction reaches 1.8 eV, so the energy at a charge of −4 is less sure. The level (−1/−2) lies inside r²SCAN's own conduction band, and would leave the gap if it moved with that edge to HSE06's. The charge 0 is stable by only 0.08 eV, which is within this method's error, so it may not be stable at all. Each charge's spin was chosen at a k-point that splits degenerate levels, and in PBEsol unless another came close there, so a higher one may be the true one.", "The remaining notes are on the crystal's structure and ground state.", "Another structure of this formula, one built by analogy with a form of IrAsTe, in space group P2_13, lies 28 meV per atom below the crystal.", "Without spin–orbit coupling, a narrow gap in r²SCAN of a compound of Sb, Te, Hg or Tl can be too wide as well as too narrow."]}, "run_times": {"this_property": ["Our DFT code, r²SCAN single point (24 atoms, 24 k-points): 15 s on 4 vCPUs (AMD EPYC).", "Our DFT code, HSE06 single point with band energies (24 atoms, 75 k-points, bands at 4 k-points): 6.2 min on 32 vCPUs (AMD EPYC).", "Our DFT code, r²SCAN single point with band energies (24 atoms, 75 k-points, bands at 4 k-points): 10 s on 16 vCPUs (AMD EPYC).", "Our DFT code, r²SCAN DFPT Γ-point phonons, permittivity and Born charges with their ground state (24 atoms, 48 k-points, further k-points of its own for the field's response): 3.3 min on 16 vCPUs (AMD EPYC).", "pydefect, finite-size charge corrections, 32 runs: 2 to 3 s each on 4 vCPUs (AMD EPYC), summing to 77 s.", "Its runs, timed or not, include those on the perfect crystal, and any on an element, but not those behind its hull of competing phases."]}}